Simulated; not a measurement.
{"formula": "Rb3PrNd2Te6", "space_group": "C2/m", "property": "Bader charges", "method": {"name": "r²SCAN+rVV10, with Bader's analysis of the density", "program": "our DFT code", "known_error": "In our tests on ten compounds of lanthanides with 4f in the core, our DFT code's charge on the lanthanide was 0.03 to 0.08 e higher than VASP's, and no other element's differed by more."}, "notes": ["A Bader charge is not an oxidation state: in a salt it's usually smaller, and in an alloy it also counts how the atoms share the space.", "Our own script averages the atoms' charges, and gives any maximum of the density on a bond between two like atoms of a non-metal or metalloid to those atoms.", "The values leave out spin–orbit coupling.", "The remaining notes are on the crystal's structure and ground state.", "Pr and Nd are calculated as trivalent, with their 4f electrons held in the core, so those moments and levels are left out. Their PAW files are pslibrary's, regenerated with an added f projector that was set by agreement with VASP.", "The gap in r²SCAN+rVV10 is typically 20 to 30% too narrow, by our tests.", "With spin–orbit coupling a gap in r²SCAN+rVV10 is usually too narrow, so it needn't be nearer the real one than the gap without.", "The ground state's values with spin–orbit coupling are our DFT code's without it, plus the changes that VASP finds in r²SCAN, since our DFT code can't add it with our PAW files that hold 4f electrons in the core."], "caution": "The crystal's structure or ground state is in some doubt; see the notes after the results.", "values": {"mean_charges_e": {"Rb": 0.78, "Pr": 1.79, "Nd": 1.79, "Te": -1.29}, "mean_basin_volumes_Å3": {"Rb": 29.9, "Pr": 22.4, "Nd": 21.7, "Te": 52.2}}, "structure": {"cell": {"a": 8, "b": 13.857, "c": 8.862, "beta": 107.51}, "sites": [["Rb", "2a", 0, 0, 0], ["Rb", "4g", 0, 0.3339, 0], ["Pr", "2d", 0, 0.5, 0.5], ["Nd", "4h", 0, 0.1667, 0.5], ["Te", "4i", 0.2344, 0, 0.7086], ["Te", "8j", 0.2372, 0.3324, 0.7088]], "relaxed_in": "r²SCAN+rVV10", "starting_structure": "a calculated one from the Alexandria database"}, "ground_state": {"method": "r²SCAN+rVV10", "program": "our DFT code", "energy_above_hull_meV_per_atom": 0, "magnetic_order_without_4f_moments": "none"}, "notes_on_the_results": {"notes": ["The remaining notes are on the crystal's structure and ground state.", "The ground state's band edges weren't searched for again with spin–orbit coupling, so its gap with that may be too wide."]}, "run_times": {"this_property": ["Our DFT code, r²SCAN+rVV10 single point with Bader charges (12 atoms, 100 k-points): 59 s on 16 vCPUs (Intel Xeon)."]}}